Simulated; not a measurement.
{"formula": "Cu3(SeO3)2F2", "space_group": "C2/m", "property": "dielectric response", "method": {"name": "r²SCAN+rVV10 finite displacements for the vibrations and the Born charges, by forces and Berry phases, and HSE06 perturbation theory for the electronic permittivity, at 0 K, in its magnetic order", "program": "dft", "known_error": "In our tests of this method on magnetic insulators in which HSE06 gave a value, most of them with a U, the electronic permittivity was typically 5% from the measured one (12 crystals, whose mean errors reached 10%), and the static one typically 7% (15, many measured at room temperature, whose mean errors reached 21%), but no tested crystal was made of layers or chains."}, "notes": ["Perturbation theory here doesn't take r²SCAN with spin, so the electronic permittivity is HSE06's, on the same structure.", "The indices and the reflectance, at normal incidence, hold well below the gap and above the vibrations, and the polarisability is by Clausius and Mossotti's relation. A single permittivity is a mean over directions, and the single index and the reflectance follow from the mean electronic permittivity. The principal indices are listed lowest first, and the birefringence is their spread.", "Tensors have x along a and y in the plane of a and b, and a Born tensor is that of the atom at its site's listed position, with a row for each direction of the field. An element's sites are numbered in the structure's order.", "The listed frequencies are harmonic, at Γ and transverse, with each degenerate set given once. Stability away from Γ wasn't calculated.", "The remaining notes are on the crystal's structure and ground state.", "r²SCAN binds monovalent Cu in oxides too weakly against divalent Cu and the metal, by about 0.1 eV for each Cu atom in our test against measurement. So it makes Cu₂O unstable against CuO and Cu, though the real one is stable.", "Without a U, the gap in r²SCAN+rVV10 of a compound with moments on an open d shell can be several times too narrow.", "r²SCAN+rVV10 can choose the wrong magnetic order, or give one to a crystal that really has none."], "caution": "Some of these results are doubtful; see the notes after them.", "values": {"static_permittivity": null, "electronic_permittivity": 3.44, "ionic_permittivity": null, "refractive_index": 1.85, "principal_refractive_indices": [1.748, 1.858, 1.951], "birefringence": 0.203, "reflectance_below_the_gap": 0.09, "electronic_polarisability_Å3_per_formula_unit": 18.1, "static_permittivity_tensor": null, "electronic_permittivity_tensor": [[3.74, 0, -0.22], [0, 3.45, 0], [-0.22, 0, 3.13]], "born_charges_e": [{"site": "Cu1", "mean": 1.66, "tensor": [[1.95, 0, -1.04], [0, 1.03, 0], [-0.92, 0, 2.01]]}, {"site": "Cu2", "mean": 2.27, "tensor": [[2.3, 0, -0.05], [0, 2.69, 0], [-0.12, 0, 1.83]]}, {"site": "Se", "mean": 2.93, "tensor": [[4.08, 0, 0.03], [0, 2.42, 0], [-0.41, 0, 2.3]]}, {"site": "O1", "mean": -1.59, "tensor": [[-2.84, 0, -1.35], [0, -0.72, 0], [-0.29, 0, -1.2]]}, {"site": "O2", "mean": -1.54, "tensor": [[-1.49, 0.45, 0.71], [0.54, -1.97, -0.24], [0.37, 0.06, -1.17]]}, {"site": "F", "mean": -1.37, "tensor": [[-1.53, 0, 0.48], [0, -0.97, 0], [0.54, 0, -1.6]]}], "infrared_active_frequencies_cm-1": [34, 39, 92, 146, 147, 187, 188, 258, 279, 302, 353, 450, 497, 516, 583, 641, 749, 819], "permittivity_that_each_adds": null, "other_optical_frequencies_cm-1": [51, 55, 81, 120, 123, 145, 182, 219, 252, 254, 320, 447, 452, 518, 596, 626, 739, 851], "highest_polar_longitudinal_frequency_cm-1": 872}, "structure": {"cell": {"a": 8.665, "b": 6.171, "c": 6.677, "beta": 109.04}, "sites": [["Cu", "2a", 0, 0, 0], ["Cu", "4i", 0.4583, 0, 0.2387], ["Se", "4i", 0.1587, 0, 0.6939], ["O", "4i", 0.3513, 0, 0.8562], ["O", "8j", 0.0674, 0.1916, 0.8134], ["F", "4i", 0.3151, 0, 0.393]], "relaxed_in": "r²SCAN+rVV10", "starting_structure": "a calculated one, made by putting other elements into a structure from the Materials Project or the Crystallography Open Database and relaxing it with the learned potential PET-OMat"}, "ground_state": {"method": "r²SCAN+rVV10", "program": "dft", "energy_above_hull_meV_per_atom": 61, "magnetic_order": "antiferromagnetic"}, "notes_on_the_results": {"notes": ["Light that passes straight through the layers has indices of 1.858 and 1.929, which differ by 0.071.", "The static permittivity is too unsure to count as a result. It rests on a polar vibration so soft, at 34 cm⁻¹, that a small error in the forces would change it by more than a fifth. As calculated, the static permittivity would be 13.2 along b, and from 7.18 to 49.5 in the plane of a and c, with a mean of 23.3. The polar vibrations' mean frequency, weighted by what each adds and taken over inverse squares, is only roughly 38 cm⁻¹.", "The lowest optical vibration's kinetic energy is 70% F and 29% Cu, and the highest one's 91% O.", "Where the gap without exact exchange is narrow or closed, as it is here, HSE06's electronic permittivity can be far off.", "The structure's symmetry forbids piezoelectricity.", "For comparison, the crystal was relaxed again and calculated wholly in PBEsol, with a U of 7 eV on Cu, without dispersion forces. Its volume there is 4.0% larger. Its gap on the k-mesh is then 1.84 eV. That gives a mean electronic permittivity of 4.14 and a static one of 12.7, with the lowest vibration at 35 cm⁻¹. That relaxation, and any run in PBEsol with phonons or Berry phases, count in this record's times, but not in its values."]}, "run_times": {"this_property": ["r²SCAN+rVV10 finite-difference Γ-point phonons with their ground state, 2 runs (26 atoms, spin-polarised): 7.5 min (72 k-points) and 34 min (288 k-points) on 16 vCPUs (AMD EPYC).", "r²SCAN+rVV10 single point with Berry-phase polarisation, 25 runs (26 atoms, 180 k-points, spin-polarised): 23 s to 1.9 min each on 16 vCPUs (AMD EPYC), summing to 34 min.", "HSE06 single point (26 atoms, 30 k-points, spin-polarised): 65 s on 16 vCPUs (AMD EPYC).", "HSE06 DFPT permittivity and Born charges with their ground state (26 atoms, 30 k-points, further k-points of its own for the field's response, spin-polarised): 7.5 min on 32 vCPUs (AMD EPYC).", "PBEsol+U single point, 2 runs (26 atoms, 30 k-points, spin-polarised): 14 to 21 s each on 4 vCPUs (AMD EPYC).", "PBEsol+U single point (26 atoms, 120 k-points, spin-polarised): 18 s on 16 vCPUs (AMD EPYC).", "PBEsol+U search for the lowest filling of the orbitals (26 atoms, 15 k-points, spin-polarised, light settings): 39 s on 4 vCPUs (AMD EPYC).", "PBEsol+U relaxation (26 atoms, 30 k-points, spin-polarised, 11 steps): 23 s on 16 vCPUs (AMD EPYC).", "PBEsol+U single point with band energies, 2 runs (26 atoms, 120 k-points, spin-polarised): 17 s (bands at 36 k-points) and 34 s (bands at 74 k-points) on 16 vCPUs (AMD EPYC).", "PBEsol+U DFPT Γ-point phonons, permittivity and Born charges with their ground state (26 atoms, 48 k-points, further k-points of its own for the field's response, spin-polarised): 4.5 min on 16 vCPUs (AMD EPYC).", "PBEsol+U DFPT Γ-point phonons with their ground state (26 atoms, 200 k-points, spin-polarised): 9.4 min on 16 vCPUs (AMD EPYC).", "Together these used 29 vCPU-hours."]}}